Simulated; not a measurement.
{"formula": "Y5AgSe8", "space_group": "F-43m", "property": "band gap", "method": {"name": "HSE06, without phonons or spin–orbit coupling, but for the values that name the coupling", "program": "dft", "known_error": "In our tests on 80 compounds of Cu or Ag, HSE06 missed the measured gap by 0.35 eV on average, and was usually too narrow."}, "structure": {"cell": {"a": 11.756}, "sites": [["Ag", "4a", 0, 0, 0], ["Y", "4c", 0.25, 0.25, 0.25], ["Y", "16e", 0.6296, 0.6296, 0.6296], ["Se", "16e", 0.3836, 0.3836, 0.3836], ["Se", "16e", 0.8691, 0.8691, 0.8691]], "relaxed_in": "r²SCAN+rVV10", "starting_structure": "a calculated one from the Alexandria database"}, "values": {"band_gap_eV": 2.53, "gap_type": "direct", "valence_top_at": "Γ", "conduction_bottom_at": "Γ", "least_direct_gap_eV": 2.53, "band_gap_with_spin_orbit_eV": 2.45}, "ground_state": {"method": "r²SCAN+rVV10", "program": "dft", "energy_above_hull_meV_per_atom": 64, "band_gap_eV": 2.0, "magnetic_order": "none"}, "notes_on_the_results": {"notes": ["The gap with spin–orbit coupling is HSE06's, less the 0.08 eV that the coupling takes from the gap in r²SCAN on this structure.", "The remaining notes are on the crystal's structure and ground state.", "Another structure of this formula, one built by analogy in space group I-4, lies 25 meV per atom below the crystal."]}, "run_times": {"this_property": ["HSE06 single point with band energies (14 atoms, 3×3×3 k-mesh, bands at 3 k-points): 60 s on 16 vCPUs (AMD EPYC).", "r²SCAN single point, 2 runs (14 atoms): 14 s (3×3×3 k-mesh) and 16 s (5×5×5 k-mesh) on 4 vCPUs (AMD EPYC).", "r²SCAN single point with band energies, 2 runs (14 atoms, 3×3×3 k-mesh): 14 s (bands at 2 k-points) and 26 s (bands at 22 k-points) on 4 vCPUs (AMD EPYC).", "r²SCAN+SOC single point with band energies (14 atoms, 3×3×3 k-mesh, with a search for the band edges over many further k-points): 57 s on 16 vCPUs (AMD EPYC).", "Together these used 36 vCPU-minutes.", "Of these, the runs added for a study of the band edges with spin–orbit coupling (methods run: r²SCAN, r²SCAN+SOC) used 20 vCPU-minutes.", "A calculation may also rest on runs that weren't added for it."]}}